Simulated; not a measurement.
{"formula": "MgFe6Ge6", "space_group": "P6/mmm", "property": "plasma frequency and Fermi velocity", "method": {"name": "r²SCAN", "program": "The DFT code and BoltzTraP2 26.3.1", "known_error": "In our tests on 28 metals, its plasma frequencies missed the measured ones by 13% in the median and were mostly too high, most of all in the magnets Fe and FeSn, at 1.7 and 2.6 times the measured."}, "notes": ["BoltzTraP2 interpolated the bands from 259 irreducible k-points. The sums over the Fermi surface are at 300 K, without spin–orbit coupling. The plasma frequency is Drude's, unscreened. All electrons are taken to have one mean free path λ, which isn't calculated. Correlations that make electrons heavier are left out.", "These are the figures of the magnetic order that is given, and can change much with that order.", "The remaining notes are on the crystal's structure and ground state.", "r²SCAN puts the magnetic metals Cr, Fe and Co too low in energy beside many of their compounds, so one that has been made can seem unstable, most of all where that element is among its competing phases.", "r²SCAN can give a metal moments that are too large, or that the real one lacks, and can choose the wrong order."], "values": {"plasma_frequency_eV": 1.86, "rms_fermi_velocity_1e5_m_per_s": 2.8, "resistivity_times_mean_free_path_1e-16_ohm_m2": 42.1, "lowest_plasma_frequency_eV": 1.74, "highest_plasma_frequency_eV": 1.92, "resistivity_times_mean_free_path_along_best_axis_1e-16_ohm_m2": 39.5, "resistivity_times_mean_free_path_along_worst_axis_1e-16_ohm_m2": 48.6}, "structure": {"cell": {"a": 5.065, "c": 8.099}, "sites": [["Mg", "1a", 0, 0, 0], ["Fe", "6i", 0.5, 0, 0.2489], ["Ge", "2c", "1/3", "2/3", 0], ["Ge", "2d", "1/3", "2/3", 0.5], ["Ge", "2e", 0, 0, 0.3407]], "relaxed_in": "r²SCAN", "starting_structure": "a measured one from the Crystallography Open Database"}, "ground_state": {"method": "r²SCAN", "program": "dft", "energy_above_hull_meV_per_atom": 25, "magnetic_order": "antiferromagnetic"}, "notes_on_the_results": {"notes": ["The plasma frequency is 1.92 eV in the ab plane and 1.74 along c, with a root mean square of 1.86.", "The resistivity times λ is 39.5 × 10⁻¹⁶ Ω m² in the ab plane and 48.6 along c, with a harmonic mean of 42.1."]}, "run_times": {"this_property": ["r²SCAN single point with band energies, 5 runs (13 atoms, 600 k-points, spin-polarised): from 25 s (bands at 48 k-points) to 60 s (bands at 320 k-points) on 16 vCPUs (AMD EPYC), summing to 4.1 min.", "BoltzTraP2, band interpolation and Boltzmann transport, 3 runs (13 atoms, 12 bands): from 4 s (48 irreducible k-points) to 4 s (259 irreducible k-points) on 4 vCPUs (AMD EPYC), summing to 12 s.", "Together these used 66 vCPU-minutes."]}}